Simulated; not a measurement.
{"formula": "CaPtIn3", "space_group": "Pnma", "property": "plasma frequency and Fermi velocity", "method": {"name": "r²SCAN", "program": "The DFT code and BoltzTraP2 26.3.1", "known_error": "In our tests on 28 metals, its plasma frequencies missed the measured ones by 13% in the median and were mostly too high, most of all in the magnets Fe and FeSn, at 1.7 and 2.6 times the measured."}, "notes": ["BoltzTraP2 interpolated the bands from 1398 irreducible k-points. The sums over the Fermi surface are at 300 K, without spin–orbit coupling. The plasma frequency is Drude's, unscreened. All electrons are taken to have one mean free path λ, which isn't calculated. Correlations that make electrons heavier are left out."], "values": {"plasma_frequency_eV": 3.37, "rms_fermi_velocity_1e5_m_per_s": 6.52, "resistivity_times_mean_free_path_1e-16_ohm_m2": 29.6, "lowest_plasma_frequency_eV": 2.29, "highest_plasma_frequency_eV": 4.64, "resistivity_times_mean_free_path_along_best_axis_1e-16_ohm_m2": 16.1, "resistivity_times_mean_free_path_along_worst_axis_1e-16_ohm_m2": 59.9}, "structure": {"cell": {"a": 9.016, "b": 4.413, "c": 11.896}, "sites": [["Ca", "4c", 0.199, 0.25, 0.001], ["Pt", "4c", 0.1207, 0.25, 0.6397], ["In", "4c", 0.057, 0.25, 0.4125], ["In", "4c", 0.3483, 0.25, 0.2898], ["In", "4c", 0.4088, 0.25, 0.6965]], "relaxed_in": "r²SCAN", "starting_structure": "a calculated one from the Alexandria database"}, "ground_state": {"method": "r²SCAN", "program": "dft", "energy_above_hull_meV_per_atom": 45, "magnetic_order": "none"}, "notes_on_the_results": {"notes": ["The plasma frequency is 4.64 eV along b, 2.69 along a and 2.29 along c, with a root mean square of 3.37. On their own k-mesh, these sums have 0.24 states per eV and atom at the Fermi level.", "The resistivity times λ is 16.1 × 10⁻¹⁶ Ω m² along b, 44.5 along a and 59.9 along c, with a harmonic mean of 29.6."]}, "run_times": {"this_property": ["r²SCAN single point with band energies, 10 runs (20 atoms, 120 k-points): from 48 s (bands at 90 k-points) to 2.8 min (bands at 699 k-points) on 16 vCPUs (Intel Xeon), summing to 15 min.", "BoltzTraP2, band interpolation and Boltzmann transport, 5 runs (20 atoms, 12 bands): from 3 s (40 irreducible k-points) to 14 s (1,398 irreducible k-points) on 4 vCPUs (AMD EPYC), summing to 29 s.", "Together these used 3.9 vCPU-hours."]}}